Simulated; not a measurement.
{"formula": "Sc5Co6Al", "space_group": "Cmmm", "property": "orbital make-up of the electronic states", "method": {"name": "r²SCAN, with Löwdin's projections of the states", "program": "our DFT code", "known_error": "In our tests on 61 crystals, our DFT code and VASP agreed within 0.05 eV on a centre and 1 point on a share nine times in ten, but another choice of orbitals often changes a share by 10 to 60% of itself, and typically moves a centre by 0.1 eV, or by 0.3 for an early metal's d and 0.7 for a metal's p."}, "notes": ["Our DFT code projects the states on free atoms' orbitals, made orthogonal by Löwdin's method, and our own script averages over energy, so counts and shares are approximate.", "A shell's centre is the mean energy of the middle 80% of its filled states, over all its element's atoms, and its marks are the means around their 10% and 90% points. Its count includes its share of the bonds, so a formally empty shell has one too.", "Energies are from the Fermi level, and states are counted down to −12 eV, or −17 for Sc 3d and Al 3p. A shell may have gaps between its marks, so its centre is a mean and needn't be a level. Weight in a distant band can pull a mark far out, and the centre too.", "Densities of states are of both spins, and are converged to about 5%, except beside narrow peaks and in dips. Those at the Fermi level are averaged over about 0.1 eV, so beside a steep edge they take in its tail.", "The rest of the states lies in shells that aren't named, such as most elements' outer s, or in no orbital, as between the atoms. Most metals' empty p shells aren't projected on, so their neighbours' counts and shares take in part of that weight.", "The d shell of Sc is wide enough to take in part of the neighbours' states, so its weight in the filled states and at the Fermi level can be too high.", "The remaining notes are on the crystal's structure and ground state.", "r²SCAN puts the magnetic metals Cr, Fe and Co too low in energy beside many of their compounds, so one that has been made can seem unstable, most of all where that element is among its competing phases.", "r²SCAN can give a metal moments that are too large, or that the real one lacks, and can choose the wrong order."], "structure": {"cell": {"a": 4.396, "b": 13.217, "c": 6.087}, "sites": [["Sc", "2a", 0, 0, 0], ["Sc", "4i", 0, 0.3328, 0], ["Sc", "4j", 0, 0.338, 0.5], ["Co", "4l", 0, 0.5, 0.256], ["Co", "8n", 0, 0.1635, 0.2562], ["Al", "2d", 0, 0, 0.5]], "relaxed_in": "r²SCAN", "starting_structure": "a calculated one from the Alexandria database"}, "values": {"filled_shells": {"Sc 3d": {"electrons_per_atom": 2.0, "centre_eV": -1.77, "lower_mark_eV": -3.5, "upper_mark_eV": -0.6}, "Co 3d": {"electrons_per_atom": 7.9, "centre_eV": -1.68, "lower_mark_eV": -2.9, "upper_mark_eV": -0.8}, "Al 3p": {"electrons_per_atom": 2.6, "centre_eV": -3.05, "lower_mark_eV": -4.9, "upper_mark_eV": -0.8}}, "states_at_the_fermi_level_per_eV_per_atom": 0.25, "mean_states_per_eV_per_atom_in_ranges_from_the_fermi_level": {"−1.5 to 0 eV": 1.63, "−0.3 to 0 eV": 0.33, "0 to 0.3 eV": 0.26, "0 to 1.5 eV": 0.45}, "shares_at_the_fermi_level_percent": {"Co 3d": 32, "Sc 3d": 27, "Al 3p": 10, "the rest": 31}, "states_at_the_fermi_level_per_eV_per_atom_of_its_element": {"Sc 3d": 0.17, "Co 3d": 0.16, "Al 3p": 0.3}}, "ground_state": {"method": "r²SCAN", "program": "our DFT code", "energy_above_hull_meV_per_atom": 27, "magnetic_order": "antiferromagnetic"}, "notes_on_the_results": {"notes": ["Within 1.5 eV of the Fermi level the density of states, per eV and atom and averaged over about 0.1 eV, is highest (2.78) at −1.20 eV. It stays above half of that from −2.38 to −0.58 eV, which reaches beyond those 1.5 eV. Within 1.5 eV of the Fermi level it is lowest (0.25) at +0.05 eV."]}, "run_times": {"this_property": ["Our DFT code, r²SCAN single point with density of states (12 atoms, 486 k-points, 2,816-point k-mesh for the density of states, spin-polarised): 4.1 min on 16 vCPUs (AMD EPYC)."]}}